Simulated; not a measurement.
{"material": "amorphous B₇₄N₂₆ at 2.911 g/cm³", "family": "covalent amorphous films", "design": {"base": "B", "second": "N", "second_percent": 26, "third": null, "third_percent": 0, "fourth": null, "fourth_percent": 0, "packing": 97}, "nominal_atomic_percent": {"B": 74.0, "N": 26.0}, "method": "One cell of this glass, which learned potentials quenched from the melt and DFT then relaxed. One cell's values scatter about the glass's. Springs hindered gas molecules from forming while it was hot, and where there is Si they also hinder any O from bonding to C or H. The density is an input. So fast a quench leaves far more dangling bonds than a real film has, and the composition may really crystallise or unmix. VASP then calculated the cells in r²SCAN+rVV10 at one k-point, without spin. A cell counts as relaxed if no force is over 0.15 eV/Å. A learned potential proposes how the ions follow a strain or a field, and directions in which it slides are pinned. That can leave one cell's modulus a fifth too high. The moduli are Voigt's averages, an upper bound. Neighbours are counted within 0.4 Å of the sum of their covalent radii but not across four-membered rings, and their means are over the atoms other than hydrogen. The mean bond length averages each kind of bond's median, and leaves out bonds to hydrogen. The formation energy is from the elements' crystals and molecules, whose runs had their own cutoff and k-meshes, with no correction. The electrons' responses are plain r²SCAN's. The spectrum is of independent electrons on a finer mesh, with the empty bands raised by HSE06's shift. The index is at 633 nm, from ε∞ in a finite field, with that spectrum's dispersion. A defect's absorption can pull a cell's index below √ε∞.", "check_against_measurements": {"summary": "Against measurements on deposited films, at their measured densities, this method's mean error, and its root-mean-square error in a change, were: Young's modulus 15% high and 31% (9 cases, and 4 with no value); index 31% high and 76% (10 cases, and 7 with no value); dielectric constant κ 4% low and 23% (13 cases, and 1 with no value). Over amorphous materials of all sorts, they were 1% high and 2% for 50 bond lengths, and 1% high and 13% for 53 coordination numbers. The index did no better than predicting no change. No formation energy or thermal conductivity was compared.", "properties": {"Young's modulus": {"bar": "missed, with an error in a change of 31%, against a bar of 22% and 143% for predicting no change", "least_change_taken_as_resolved": "37%"}, "dielectric constant κ": {"bar": "missed, with an error in a change of 23%, against a bar of 15% and 40% for predicting no change", "least_change_taken_as_resolved": "27%"}, "mean bond length": {"bar": "missed, with an error in a change of 2.7% among films, against a bar of 2% and 22% for predicting no change", "least_change_taken_as_resolved": "4%"}, "mean coordination number": {"bar": "missed, with an error in a change of 13% (15% among films), against a bar of 10% and 69% for predicting no change", "least_change_taken_as_resolved": "17%"}}, "failed": {"refractive index": "an error in a change of 76%, against a bar of 3.5% and 18% for predicting no change"}}, "atoms_in_the_cell": {"B": 74, "N": 26}, "density_g_per_cm3": 2.911, "youngs_modulus_gpa": 491.232, "mean_coordination": 4.88, "mean_bond_length_angstrom": 1.688, "formation_energy_ev_per_atom": -0.296, "pressure_gpa": 9.088, "bulk_modulus_gpa": 289.318, "shear_modulus_gpa": 201.818, "failures": [], "structure_from_the_learned_potential": {"cubic_cell_side_angstrom": 8.724, "positions_angstrom": {"B": [[7.134, 3.802, 6.77], [1.413, 6.721, 5.871], [3.553, 1.03, 6.717], [5.14, 1.823, 6.636], [1.278, 0.398, 4.802], [4.497, 2.994, 4.222], [0.833, 2.046, 6.484], [8.462, 4.5, 3.833], [2.411, 5.515, 3.563], [0.386, 0.428, 6.31], [2.462, 7.921, 4.425], [2.923, 1.582, 1.338], [7.884, 1.873, 3.262], [1.656, 7.996, 1.317], [2.192, 0.552, 0.115], [5.593, 2.852, 0.771], [5.399, 7.214, 0.724], [0.892, 3.714, 2.376], [4.693, 0.549, 5.446], [5.494, 5.655, 7.119], [3.238, 3.256, 1.696], [6.668, 5.678, 2.486], [0.518, 0.275, 0.497], [7.409, 0.39, 6.883], [1.254, 8.22, 3.238], [4.711, 6.166, 2.943], [2.986, 0.658, 5.139], [3.21, 3.549, 5.416], [1.078, 6.167, 8.206], [0.451, 6.105, 2.025], [3.284, 4.431, 7.628], [6.546, 1.731, 7.557], [7.377, 5.663, 8.708], [5.212, 4.719, 0.707], [6.637, 0.845, 1.02], [4.449, 8.331, 6.883], [1.464, 3.123, 5.262], [5.868, 0.158, 7.684], [3.952, 0.644, 2.415], [1.454, 8.513, 7.545], [4.632, 3.636, 2.693], [1.819, 2.334, 2.39], [1.612, 4.485, 8.119], [6.144, 5.524, 5.034], [8.022, 6.898, 4.186], [3.665, 5.793, 5.437], [1.259, 1.783, 0.739], [2.118, 1.894, 4.226], [5.947, 8.052, 6.173], [2.903, 7.892, 2.703], [8.122, 2.88, 5.557], [8.684, 8.685, 2.149], [0.776, 1.174, 3.327], [3.314, 8.456, 1.091], [4.993, 3.299, 5.822], [4.075, 1.333, 3.975], [4.21, 3.435, 0.025], [3.096, 4.535, 0.599], [5.645, 1.965, 4.93], [7.897, 3.223, 0.07], [8.159, 3.977, 1.511], [4.53, 2.149, 1.716], [3.69, 4.511, 4.15], [3.519, 7.062, 7.521], [2.983, 6.113, 1.133], [0.842, 3.51, 0.686], [7.84, 6.595, 6.562], [8.051, 2.268, 7.069], [2.097, 3.273, 6.832], [0.817, 2.76, 8.007], [8.466, 8.265, 7.873], [3.804, 2.785, 7.057], [6.501, 8.258, 3.022], [7.468, 0.44, 5.178]], "N": [[6.015, 8.51, 0.329], [1.036, 5.079, 3.009], [0.03, 6.677, 5.517], [3.26, 6.41, 2.591], [7.255, 5.551, 3.913], [1.947, 7.104, 7.249], [8.31, 6.663, 7.941], [0.1, 7.294, 2.912], [3.967, 5.679, 6.935], [8.099, 3.343, 2.82], [7.82, 5.469, 1.466], [7.067, 8.068, 4.316], [2.44, 6.458, 4.889], [5.943, 4.412, 6.137], [6.364, 6.574, 6.22], [7.496, 4.352, 7.986], [5.832, 7.081, 2.317], [3.863, 7.211, 0.39], [7.198, 1.866, 4.67], [5.332, 4.89, 2.203], [6.777, 2.13, 0.278], [7.157, 0.686, 2.352], [5.851, 5.876, 8.638], [4.767, 5.757, 4.43], [0.237, 3.934, 5.036], [1.467, 6.552, 0.943]]}}, "structure_relaxed_by_dft": {"cubic_cell_side_angstrom": 8.724, "positions_angstrom": {"B": [[6.913, 3.694, 6.925], [1.479, 6.714, 5.891], [3.411, 0.842, 6.589], [5.053, 1.733, 6.645], [1.28, 0.382, 4.777], [4.543, 2.91, 4.125], [0.967, 2.111, 6.536], [8.403, 4.562, 3.865], [2.359, 5.447, 3.578], [0.452, 0.49, 6.405], [2.391, 7.874, 4.355], [3.024, 1.626, 1.147], [7.848, 1.904, 3.262], [1.647, 8.009, 1.361], [2.037, 0.474, 0.225], [5.627, 3.068, 0.655], [5.392, 7.239, 0.773], [0.835, 3.778, 2.426], [4.614, 0.451, 5.39], [5.529, 5.628, 7.162], [3.264, 3.385, 1.798], [6.67, 5.788, 2.522], [0.405, 0.341, 0.715], [7.516, 0.465, 6.952], [1.185, 8.234, 3.201], [4.692, 6.162, 3.016], [3.055, 0.689, 4.848], [3.04, 3.269, 4.976], [1.132, 6.253, 8.21], [0.385, 6.181, 2.053], [3.322, 4.35, 7.646], [6.552, 1.854, 7.523], [7.449, 5.707, 8.711], [5.543, 4.723, 0.815], [6.606, 0.884, 1.061], [4.635, 8.267, 6.799], [1.376, 3.221, 5.309], [5.988, 0.089, 7.655], [4.125, 0.688, 2.26], [1.959, 0.002, 7.335], [4.795, 3.616, 2.673], [1.859, 2.439, 2.462], [1.592, 4.534, 8.042], [6.158, 5.513, 5.057], [7.978, 6.948, 4.235], [3.821, 5.989, 5.441], [1.284, 1.864, 0.839], [1.939, 1.936, 4.256], [6.134, 7.926, 5.901], [2.805, 7.809, 2.721], [8.131, 2.85, 5.559], [8.443, 0.099, 2.258], [0.771, 1.203, 3.302], [3.304, 8.433, 1.134], [4.854, 3.26, 5.753], [4.577, 1.023, 3.816], [3.938, 3.005, 0.111], [2.904, 4.466, 0.549], [5.645, 1.892, 4.93], [7.9, 3.214, 0.106], [8.172, 4.011, 1.497], [4.545, 2.27, 1.593], [3.158, 3.783, 3.414], [3.599, 7.039, 7.549], [2.959, 6.061, 1.139], [1.089, 3.675, 0.739], [7.916, 6.563, 6.595], [8.199, 2.148, 7.118], [2.13, 3.361, 6.789], [0.837, 2.801, 8.098], [8.505, 8.334, 8.036], [3.71, 2.674, 7.083], [6.146, 8.45, 3.183], [7.579, 0.505, 5.258]], "N": [[6.009, 8.533, 0.351], [0.944, 5.165, 3.078], [0.079, 6.706, 5.535], [3.228, 6.326, 2.617], [7.239, 5.598, 3.94], [2.05, 7.149, 7.225], [8.364, 6.745, 7.97], [8.672, 7.4, 2.936], [4.021, 5.633, 6.945], [8.08, 3.383, 2.824], [7.821, 5.522, 1.479], [6.903, 8.1, 4.515], [2.482, 6.354, 4.906], [5.894, 4.314, 6.098], [6.462, 6.482, 6.277], [7.548, 4.354, 7.954], [5.776, 7.133, 2.375], [3.861, 7.177, 0.405], [7.248, 1.891, 4.722], [5.35, 4.938, 2.257], [6.754, 2.155, 0.274], [7.031, 0.759, 2.449], [5.904, 5.89, 8.68], [4.848, 5.94, 4.508], [0.106, 3.974, 5.099], [1.453, 6.573, 0.971]]}}, "run_times": ["melt and quenches on learned NEPs in LAMMPS, and an anneal on PET-MAD-S 1.6, 6 runs (100 atoms): 3,503 to 7,493 s each on 4 vCPUs (AMD EPYC, Intel Xeon).", "r²SCAN+rVV10 relaxation in VASP, 6 runs (100 atoms): 472 to 988 s each on 16 vCPUs (AMD EPYC, Intel Xeon).", "r²SCAN response to a field in VASP, 3 runs (100 atoms): 328 to 800 s each on 16 vCPUs (AMD EPYC, Intel Xeon).", "r²SCAN+rVV10 force constants in VASP, 2 runs (100 atoms): 364 to 582 s each on 16 vCPUs (AMD EPYC).", "r²SCAN+rVV10 elastic constants in VASP, 5 runs (100 atoms): 613 to 1,477 s each on 16 vCPUs (AMD EPYC, Intel Xeon).", "HSE06 levels in VASP, 4 runs (100 atoms): 60 to 73 s each on 16 vCPUs (AMD EPYC).", "r²SCAN optical spectrum in VASP, 4 runs (100 atoms): 165 to 293 s each on 16 vCPUs (AMD EPYC, Intel Xeon).", "r²SCAN+rVV10 elastic constants in VASP, with no result: 358 s on 16 vCPUs (Intel Xeon).", "r²SCAN+rVV10 force constants in VASP, with no result: 472 s on 16 vCPUs (AMD EPYC).", "r²SCAN response to a field in VASP, with no result: 1,891 s on 16 vCPUs (AMD EPYC)."]}